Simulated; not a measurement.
{"series": "The Al vacancy on Al2Sc (C15)", "what_changes": "the face", "about": "These values are gathered from the members' own records, and the series may have further members that aren't given here. A pair of members is compared in the methods that have both. The methods disagree on it if two put it in opposite orders, each by more than any stated margin, and it's otherwise too close to tell if one is within that margin. Signs are counted likewise. A percentage is null where the mean size is within the margin. Agreement between methods doesn't show that they're right.", "quantities": [{"quantity": "its migration barrier in the easiest direction, in eV", "methods_and_checks": ["Plane-wave DFT, on the structures of each member's meta-GGA, which began from a learned potential's search. PBEsol and RPBE are single points. A migration barrier is the highest saddle of the lowest route found on which the defect advances without end, over the lowest form that has the same atoms, which needn't lie on that route. The faces are bare and relaxed, and are ideal cuts unless a note says otherwise. A plane's energy here is the mean of an ideal cut's two sides, so a single face of another plane can be lower. This method missed its lab check. The main method differed from 11 measured barriers of a metal's own adatom, on faces of Al, Cu, Ir, Rh and W, by 22% on average (9 too high), and gave no value for 1 more. Our limit for passing is 20%. Vacancies, formation energies and compounds' faces are unchecked."], "members": [{"member": "(100)"}, {"member": "(110)", "note": "Its cell has 96 sites. In r²SCAN the Al vacancy on (110) rests at 0 K as Al vacancy, Al on Sc's site and Sc on Al's site, which is 0.01 eV lower, and its barrier counts from there. The search found other magnetic states, lower by up to 0.22 eV in r²SCAN. Their energies are used, but their structures weren't relaxed again. r²SCAN tends to overstate metals' magnetism. In r²SCAN the Al adatom on (110) forms for under 0.15 eV, so in equilibrium this face wouldn't stay as it was cut.", "r²SCAN": 0.85, "PBEsol": 0.71, "RPBE": 0.69}, {"member": "(111)", "note": "Its cell has 60 sites.", "r²SCAN": 0.64, "PBEsol": 0.51, "RPBE": 0.53}]}, {"quantity": "its activation energy in the easiest direction, with its effective formation from the bulk at the exact composition, in eV", "methods_and_checks": ["Plane-wave DFT, on the structures of each member's meta-GGA, which began from a learned potential's search. PBEsol and RPBE are single points. A migration barrier is the highest saddle of the lowest route found on which the defect advances without end, over the lowest form that has the same atoms, which needn't lie on that route. The faces are bare and relaxed, and are ideal cuts unless a note says otherwise. A plane's energy here is the mean of an ideal cut's two sides, so a single face of another plane can be lower. This method missed its lab check. The main method differed from 11 measured barriers of a metal's own adatom, on faces of Al, Cu, Ir, Rh and W, by 22% on average (9 too high), and gave no value for 1 more. Our limit for passing is 20%. Vacancies, formation energies and compounds' faces are unchecked."], "members": [{"member": "(100)"}, {"member": "(110)", "note": "Its cell has 96 sites. In r²SCAN the Al vacancy on (110) rests at 0 K as Al vacancy, Al on Sc's site and Sc on Al's site, which is 0.01 eV lower, and its barrier counts from there. The search found other magnetic states, lower by up to 0.22 eV in r²SCAN. Their energies are used, but their structures weren't relaxed again. r²SCAN tends to overstate metals' magnetism. In r²SCAN the Al adatom on (110) forms for under 0.15 eV, so in equilibrium this face wouldn't stay as it was cut.", "r²SCAN": 1.76, "PBEsol": 1.65, "RPBE": 1.55}, {"member": "(111)", "note": "Its cell has 60 sites.", "r²SCAN": 1.63, "PBEsol": 1.46, "RPBE": 1.42}]}]}